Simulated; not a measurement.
{"formula": "Ni4IrCu", "space_group": "C2/m", "property": "magnetic moments under pressure", "method": {"name": "r²SCAN, from cells of slightly less and more volume with the shape and atoms relaxed, at 0 K", "program": "dft", "known_error": "In our tests of r²SCAN on three strongly magnetic metals, the net moment's fall with pressure was within 12% of the measured one in two of them, but three times too small in YFe₂, and in 29 crystals whose d ln m/d ln V was 1 or more, another meta-GGA found no magnetic order in half, and typically differed by a factor of two in the rest."}, "notes": ["The values leave out spin–orbit coupling.", "The remaining notes are on the crystal's structure and ground state.", "r²SCAN can give a metal moments that are too large, or that the real one lacks, and can choose the wrong order."], "structure": {"cell": {"a": 4.371, "b": 7.571, "c": 4.383, "beta": 109.49}, "sites": [["Ni", "4g", 0, 0.3328, 0], ["Ni", "4h", 0, 0.1679, 0.5], ["Ir", "2a", 0, 0, 0], ["Cu", "2d", 0, 0.5, 0.5]], "relaxed_in": "r²SCAN", "starting_structure": "a calculated one from the Alexandria database"}, "values": {"log_moment_slope_with_log_volume": 1.47, "hydrostatic_bulk_modulus_GPa": 226}, "ground_state": {"method": "r²SCAN", "program": "dft", "energy_above_hull_meV_per_atom": 37, "magnetic_order": "ferromagnetic"}, "notes_on_the_results": {"notes": ["With 2% less and more volume (steps of 0.02 in ln V), and the shape and atoms relaxed, in the same magnetic order, the pressure changes by +4.75 and −4.30 GPa, which is a bulk modulus of 226 GPa. Each 1% of volume changes a by 0.33%, b by 0.34% and c by 0.34%, and the angles too.", "The integral of the spin density's size, which is 0.67 μB per atom, changes by −2.99% when squeezed and by +2.90% when stretched, so d ln m/d ln V is 1.47. The net moment changes by −0.088 and +0.085 μB per formula unit."]}, "run_times": {"this_property": ["r²SCAN relaxation in a fixed cell, 9 runs (6 atoms, 11×11×11 k-mesh, spin-polarised): from 26 s to 68 s (both of those: 3 steps) on 16 vCPUs, summing to 7.8 min."]}}